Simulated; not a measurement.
{"formula": "Sc2MgZr", "space_group": "P4mm", "property": "altermagnetism and spin splitting", "method": {"name": "r²SCAN", "program": "dft", "known_error": "Its classing of a given order agreed with a second analysis for all 137 antiferromagnets in our tests, so it is as sure as the calculated order and structure."}, "notes": ["The remaining notes are on the crystal's structure and ground state.", "r²SCAN can give a metal moments that are too large, or that the real one lacks, and can choose the wrong order."], "values": {"is_altermagnet": false, "largest_spin_moment_within_a_sphere_μB": 0.51}, "structure": {"cell": {"a": 3.284, "c": 8.82}, "sites": [["Sc", "1a", 0, 0, 0], ["Sc", "1b", 0.5, 0.5, 0.26], ["Mg", "1a", 0, 0, 0.5113], ["Zr", "1b", 0.5, 0.5, 0.7598]], "relaxed_in": "r²SCAN", "starting_structure": "a calculated one from the Alexandria database"}, "ground_state": {"method": "r²SCAN", "program": "dft", "energy_above_hull_meV_per_atom": 51, "magnetic_order": "antiferromagnetic"}, "notes_on_the_results": {"notes": ["In the calculated order, spins are parallel out to 7.34 Å, and opposed in all of the Sc2–Sc2 pairs at 8.82 Å and in none at 9.29 Å. An element's sites are numbered as they come in the structure. The real crystal's pattern can be another.", "It isn't an altermagnet, since a translation takes one spin's atoms to the other's, which makes the two spins' bands the same at every k-point. None of the orders that were searched is one.", "The remaining notes are on the crystal's structure and ground state.", "The crystal lies 51 meV per atom above another structure of this formula, one from OQMD in space group P4/mmm."]}}